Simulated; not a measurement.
{"formula": "Ba2CaCuGa2F14", "space_group": "C2/c", "property": "magnetic ground state among collinear orders", "method": {"name": "r²SCAN", "program": "dft", "known_error": "On insulators without a U in our tests, it told rightly whether a magnet has a net moment or is an antiferromagnet in 124 of 135, missed measured ordered moments by 0.4 μB on average, and gave an order to 9 of 22 that really have none. Its competing phases and elements may have used any of our builds. Put on one zero, their energies agreed within 0.13 meV per atom in nine of ten, but about one magnetic run in fifty ended in another state."}, "notes": ["The moments are spins alone, and a site's is that within a sphere whose radius is about 0.4 of its atom's shortest bond.", "A label such as F2 counts that element's sites, in the structure's order.", "This is the lowest state found from 11 collinear starts."], "caution": "Some of these results are doubtful; see the notes after them.", "structure": {"cell": {"a": 13.759, "b": 5.327, "c": 14.685, "beta": 91.78}, "sites": [["Ba", "8f", 0.1908, 0.4356, 0.1206], ["Ca", "4e", 0, 0.9189, 0.25], ["Cu", "4a", 0, 0, 0], ["Ga", "8f", 0.1203, 0.4767, 0.3758], ["F", "8f", 0.0073, 0.4335, 0.6548], ["F", "8f", 0.0552, 0.059, 0.1158], ["F", "8f", 0.0846, 0.2933, 0.481], ["F", "8f", 0.1221, 0.2043, 0.2945], ["F", "8f", 0.1336, 0.2338, 0.9529], ["F", "8f", 0.1583, 0.3042, 0.7778], ["F", "8f", 0.2492, 0.0822, 0.5933]], "relaxed_in": "r²SCAN", "starting_structure": "a calculated one from the Materials Project"}, "values": {"magnetic_order": "ferromagnetic", "kind_of_order_is_decided_in_this_method": false, "net_moment_μB_per_formula_unit": 1.0, "magnetisation_T": 0.043, "site_moments_μB": {"Cu": 0.78, "F2": 0.06, "F3": 0.04}}, "ground_state": {"method": "r²SCAN", "program": "dft", "energy_above_hull_meV_per_atom": 0}, "notes_on_the_results": {"notes": ["The lowest orders that were compared lie within 1 meV per magnetic atom of each other, so in this method the crystal would order only below about 10 K, if at all, unless other pairs of spins couple more strongly.", "The magnetic order is undecided, since the lowest states are too close to rank with confidence. One of them has opposed spins and no net moment, and the values are for another.", "Without a U, the gap in r²SCAN of a compound with moments on an open d shell can be several times too narrow."]}}